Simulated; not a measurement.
{"formula": "NaAg2OsBr8", "space_group": "P2/m", "property": "orbital make-up of the electronic states", "method": {"name": "r²SCAN+rVV10, with Löwdin's projections of the states", "program": "our DFT code", "known_error": "In our tests on 61 crystals, our DFT code and VASP agreed within 0.05 eV on a centre and 1 point on a share nine times in ten, but another choice of orbitals often changes a share by 10 to 60% of itself, and typically moves a centre by 0.1 eV, or by 0.3 for an early metal's d and 0.7 for a metal's p."}, "notes": ["Our DFT code projects the states on free atoms' orbitals, made orthogonal by Löwdin's method, and our own script averages over energy, so counts and shares are approximate.", "A shell's centre is the mean energy of the middle 80% of its filled states, over all its element's atoms, and its marks are the means around their 10% and 90% points. Its count includes its share of the bonds, so a formally empty shell has one too.", "Energies are from the Fermi level, and states are counted down to −12 eV, or −17 for Br 4p. A shell may have gaps between its marks, so its centre is a mean and needn't be a level. Weight in a distant band can pull a mark far out, and the centre too.", "Densities of states are of both spins, and are converged to about 5%, except beside narrow peaks and in dips. Those at the Fermi level are averaged over about 0.1 eV, so beside a steep edge they take in its tail.", "The rest of the states lies in shells that aren't named, such as most elements' outer s, or in no orbital, as between the atoms. Most metals' empty p shells aren't projected on, so their neighbours' counts and shares take in part of that weight.", "These states are calculated without spin–orbit coupling, which would split Br 4p and Os 5d.", "The remaining notes are on the crystal's structure and ground state.", "Without a U, r²SCAN+rVV10 can turn an insulating oxide or halide with moments into a metal.", "The magnetic orders were compared without spin–orbit coupling, which is strong on Os, and can change which is lowest.", "r²SCAN+rVV10 can give a metal moments that are too large, or that the real one lacks, and can choose the wrong order."], "values": {"filled_shells": {"Ag 4d": {"electrons_per_atom": 9.8, "centre_eV": -2.84, "lower_mark_eV": -4.0, "upper_mark_eV": -1.1}, "Os 5d": {"electrons_per_atom": 6.2, "centre_eV": -3.58, "lower_mark_eV": -5.2, "upper_mark_eV": -0.8}, "Br 4p": {"electrons_per_atom": 5.3, "centre_eV": -2.77, "lower_mark_eV": -4.9, "upper_mark_eV": -0.9}}, "states_at_the_fermi_level_per_eV_per_atom": 0.29, "mean_states_per_eV_per_atom_in_ranges_from_the_fermi_level": {"−1.5 to 0 eV": 0.8, "−0.3 to 0 eV": 0.44, "0 to 0.3 eV": 0.48, "0 to 1.5 eV": 0.17}, "shares_at_the_fermi_level_percent": {"Br 4p": 57, "Os 5d": 22, "Ag 4d": 19, "the rest": 2}, "states_at_the_fermi_level_per_eV_per_atom_of_its_element": {"Ag 4d": 0.34, "Os 5d": 0.79, "Br 4p": 0.25}}, "structure": {"cell": {"a": 6.397, "b": 8.073, "c": 6.847, "beta": 112.41}, "sites": [["Na", "1a", 0, 0, 0], ["Ag", "2k", 0, 0.2309, 0.5], ["Os", "1b", 0, 0.5, 0], ["Br", "2m", 0.2704, 0, 0.7485], ["Br", "2n", 0.2163, 0.5, 0.7668], ["Br", "4o", 0.2585, 0.2866, 0.2271]], "relaxed_in": "r²SCAN+rVV10", "starting_structure": "a calculated one from the Alexandria database"}, "ground_state": {"method": "r²SCAN+rVV10", "program": "our DFT code", "energy_above_hull_meV_per_atom": 19, "magnetic_order": "antiferromagnetic"}, "notes_on_the_results": {"notes": ["Within 1.5 eV of the Fermi level the density of states, per eV and atom and averaged over about 0.1 eV, is highest (1.50) at −1.40 eV. Within 1.5 eV of the Fermi level it is lowest (0.000) at +1.25 eV.", "The remaining notes are on the crystal's structure and ground state.", "Spin–orbit coupling takes the ground state's density of states at the Fermi level from 0.29 to 0.36 per eV per atom."]}, "run_times": {"this_property": ["Our DFT code, r²SCAN+rVV10 single point with density of states (24 atoms, 90 k-points, 528-point k-mesh for the density of states, spin-polarised): 4.2 min on 16 vCPUs (Intel Xeon)."]}}